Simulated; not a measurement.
{"formula": "Mg2CoCr3S8", "space_group": "R-3m", "property": "surface energy and band edges", "of": {"face": "(0 1 -1 2)", "terminations": ["2 S, with 2 Cr at 0.16 Å beneath it as cut", "Mg, with 2 S at 1.15 Å beneath it as cut"]}, "method": {"name": "r²SCAN on a slab", "program": "dft"}, "notes": ["Those differ slightly, which adds to the error of any difference between the runs, and can by itself fail a check.", "The cut breaks 5.9 Cr–S (2.40 to 2.42 Å), 3.9 Mg–S (2.39 to 2.43 Å) and 2.0 Co–S (2.32 Å) bonds per nm², for the two new faces together.", "The slab's two sides differ, so its energy and stress are their means, and any pair of numbers is in the order of the terminations.", "The slab is bare and stoichiometric. A learned potential (PET-OMat) chose its cut.", "The remaining notes are on the crystal's structure and ground state.", "r²SCAN can choose the wrong magnetic order, or give one to a crystal that really has none."], "caution": "Some of these results are doubtful; see the notes after them.", "values": {"mean_surface_energy_J_per_m2": null, "ionisation_energy_eV": null, "electron_affinity_eV": null}, "structure": {"cell": {"a": 7.137, "c": 17.413}, "sites": [["Mg", "6c", 0, 0, 0.3748], ["Co", "3a", 0, 0, 0], ["Cr", "9d", 0.5, 0, 0.5], ["S", "6c", 0, 0, 0.2374], ["S", "18h", 0.146, 0.854, 0.0841]], "relaxed_in": "r²SCAN", "starting_structure": "a calculated one from the Materials Project", "slab": {"atoms": 112, "thickness_A": 20.2, "surface_cell": {"a": 7.14, "b": 14.24, "gamma": 90.0}}}, "ground_state": {"method": "r²SCAN", "program": "dft", "energy_above_hull_meV_per_atom": 37, "magnetic_order": "antiferromagnetic"}, "notes_on_the_results": {"notes": ["As cut, the slab has an electric field inside, from a polar cut or from charge that passes between its sides, and it wasn't relaxed. Another termination of this face needn't have one. Such a field tilts a slab's levels, and makes its energy depend on its thickness. So its figures are unreliable, and none is given as a value.", "The remaining notes are on the crystal's structure and ground state.", "Without a U, the gap in r²SCAN of a compound with moments on an open d shell can be several times too narrow."], "on_the_method": {"known_error": "None applies, since it gives no value."}}, "run_times": {"this_property": ["The learned potential PET-OMat, first guess at the structure, which DFT may not use (28 atoms): 13 s on 4 vCPUs (AMD EPYC).", "The learned potential PET-OMat, screening and relaxations of candidate slabs, 4 runs: from 80 s (at most 96 atoms, 1 face) to 10 min (at most 200 atoms, 6 faces) on 16 vCPUs (AMD EPYC), summing to 18 min.", "r²SCAN single point, 23 runs (spin-polarised): from 51 s (28 atoms, 56 k-points) to 32 min (112 atoms, 32 k-points, cell with vacuum) on 16 vCPUs (Intel Xeon), summing to 2.8 h.", "r²SCAN single point, 3 runs (28 atoms, spin-polarised): from 41 s (3×3×3 k-mesh) to 93 s (30 k-points) on 4 vCPUs (Intel Xeon), summing to 3.8 min.", "r²SCAN single point (28 atoms, 416 k-points, spin-polarised): 9 s on one H100 GPU.", "r²SCAN single point (56 atoms, 64 k-points, spin-polarised, cell with vacuum): 14 min on 16 vCPUs (Intel Xeon).", "r²SCAN relaxation in a fixed cell, 10 runs (spin-polarised, cell with vacuum): from 3.1 min (56 atoms, 6 k-points, 7 steps) to 16 min (84 atoms, 18 k-points, 5 steps) on 16 vCPUs (Intel Xeon), summing to 77 min.", "r²SCAN single point with band energies, 2 runs (112 atoms, bands at 14 k-points, spin-polarised, cell with vacuum): 12 min (8 k-points) and 20 min (12 k-points) on 16 vCPUs (Intel Xeon).", "r²SCAN single point with band energies (28 atoms, 16 k-points, bands at 1 k-point, spin-polarised): 33 s on 4 vCPUs (Intel Xeon).", "HSE06 single point with band energies (28 atoms, 16 k-points, bands at 2 k-points, spin-polarised): 1.9 min on 16 vCPUs (Intel Xeon).", "HSE06 single point, 3 runs (56 atoms, 6 k-points, spin-polarised, cell with vacuum): 16 to 25 min each on 16 vCPUs (Intel Xeon), summing to 57 min.", "HSE06 single point (84 atoms, 6 k-points, spin-polarised, cell with vacuum): 15 min on 32 vCPUs (Intel Xeon).", "Together these used 106 vCPU-hours and 9 s of an H100.", "These runs were for 7 cuts of its faces together."]}}